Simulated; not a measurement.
{"formula": "LaRuAl3", "space_group": "P6_3/mmc", "property": "electric field gradients and quadrupole couplings", "method": {"name": "r²SCAN", "program": "dft", "known_error": "In our tests on 74 crystals, 83 quadrupole couplings of various elements lay typically 10% from the measured ones, and within 25% four times in five, though small ones can be far off."}, "notes": ["The gradients are for atoms at rest. Vzz is the tensor's principal value of largest size. A coupling is the size of eQVzz/h, for the isotope's tabulated quadrupole moment Q (Stone, IAEA, INDC(NDS)-0833, 2021). A site's number counts its element's sites in the structure's order."], "caution": "Some of these results are doubtful; see the notes after them.", "values": {"sites": {"La1": {"Vzz_1e21_V_per_m2": -2.43, "asymmetry": 0.0, "isotope": "139La", "quadrupole_coupling_size_MHz": 12.1, "highest_NQR_line_MHz": 2.59}, "La2": {"Vzz_1e21_V_per_m2": 7.53, "asymmetry": 0.0, "isotope": "139La", "quadrupole_coupling_size_MHz": 37.5, "highest_NQR_line_MHz": 8.04}, "Ru": {"Vzz_1e21_V_per_m2": -2.93, "asymmetry": 0.0, "isotope": "101Ru", "quadrupole_coupling_size_MHz": 32.6, "highest_NQR_line_MHz": 9.77}, "Al1": {"Vzz_1e21_V_per_m2": -6.32, "asymmetry": 0.04, "Vzz_axis": "towards a neighbouring Ru", "isotope": "27Al", "quadrupole_coupling_size_MHz": 22.4, "highest_NQR_line_MHz": 6.72}, "Al2": {"Vzz_1e21_V_per_m2": -1.65, "asymmetry": 0.76, "Vzz_axis": "at right angles to c", "isotope": "27Al", "quadrupole_coupling_size_MHz": 5.84, "highest_NQR_line_MHz": 1.61}}}, "structure": {"cell": {"a": 6.494, "c": 11.167}, "sites": [["La", "2a", 0, 0, 0], ["La", "2c", "1/3", "2/3", 0.25], ["Ru", "4f", "1/3", "2/3", 0.6236], ["Al", "6g", 0.5, 0, 0], ["Al", "6h", 0.8536, 0.7072, 0.25]], "relaxed_in": "r²SCAN", "starting_structure": "a calculated one from the Alexandria database"}, "ground_state": {"method": "r²SCAN", "program": "dft", "energy_above_hull_meV_per_atom": 76, "magnetic_order": "none"}, "notes_on_the_results": {"notes": ["By Löwdin's projections, Al1's p orbital along the axis of Vzz holds 0.78 electrons, and the two across it 0.59 each on average; Al2's p orbital along the axis of Vzz holds 0.73 electrons, and the two across it 0.69 each on average. These counts move charge from anions to cations, so they compare only between sites with like neighbours, and to about 0.03 electron. In our tests an imbalance of under 0.2 electron followed the gradient poorly.", "At La1, La2 and Ru, a coarser mesh of k-points may change the gradient by up to a quarter, or by 0.04 × 10²¹ V/m² where it is small."]}, "run_times": {"this_property": ["r²SCAN single point with electric field gradients, 2 runs (20 atoms): 7 s (320 k-points) and 14 s (600 k-points) on 16 vCPUs.", "r²SCAN single point (20 atoms, 320 k-points): 11 s on 16 vCPUs (Intel Xeon).", "Together these used 8.5 vCPU-minutes."]}}